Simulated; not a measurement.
{"formula": "InGa3O6", "space_group": "P-1", "property": "point defect", "of": {"defect": "interstitial Ga"}, "method": {"name": "HSE06 supercell at one k-point, with the atoms held where r²SCAN left them after a search in PBEsol, and corrected for its size", "program": "VASP 6.6.1, with our DFT code for the band gap and the permittivities, and pydefect 0.10.1 for the correction", "known_error": "This sort of defect wasn't checked systematically, but donors' levels deeper than 0.1 eV were 0.3 eV from measured ones on average, and anion vacancies' 0.5 eV."}, "notes": ["Charges from +3 to +1 were calculated, in a supercell of 80 atoms whose images lie 9.7 Å apart. There, at one mean-value k-point, away from Γ, VASP relaxed six defect structures with PBEsol, and then, with r²SCAN, the best at each charge that the defect held. A relaxation stops, often at its first step in the second functional, once it is predicted to gain under 4 meV more in the first or 8 meV in the second, and that gain is counted. One that runs out of steps may have up to 50 meV left. The size correction (after Kumagai and Oba) uses a static permittivity of 9.4 to 12.1 by axis.", "Each charge's spin was chosen in PBEsol, at a k-point that splits degenerate levels, so a higher one may be the true one. Only its likeliest places were calculated, so a lower one may have been missed. Only the nearest neighbours are listed, so longer bonds may be left out.", "The remaining notes are on the crystal's structure and ground state.", "The gap in r²SCAN is typically 20 to 30% too narrow, by our tests."], "caution": "Some of these results are doubtful; see the notes after them.", "values": {"host_band_gap_eV": 3.76, "stable_charges": null, "transition_levels": [{"charges": "+3/+2", "above_valence_band_eV": null, "below_conduction_band_eV": null}, {"charges": "+2/+1", "above_valence_band_eV": null, "below_conduction_band_eV": null}, {"charges": "+1/0", "above_valence_band_eV": null, "below_conduction_band_eV": null}]}, "structure": {"cell": {"a": 6.289, "b": 6.498, "c": 6.677, "alpha": 72, "beta": 61.95, "gamma": 75.79}, "sites": [["In", "2i", 0.0768, 0.3118, 0.195], ["Ga", "2i", 0.1081, 0.1729, 0.7089], ["Ga", "2i", 0.4052, 0.8117, 0.2941], ["Ga", "2i", 0.4222, 0.6883, 0.8169], ["O", "2i", 0.0628, 0.6664, 0.0614], ["O", "2i", 0.1295, 0.9665, 0.2635], ["O", "2i", 0.2392, 0.3233, 0.4042], ["O", "2i", 0.3013, 0.6778, 0.6035], ["O", "2i", 0.3683, 0.0101, 0.7688], ["O", "2i", 0.4555, 0.3527, 0.9321]], "relaxed_in": "r²SCAN", "starting_structure": "an ordered model of a disordered alloy, made by putting other elements into a structure from the Materials Project or the Crystallography Open Database and relaxing it with the learned potential PET-OMat"}, "ground_state": {"method": "r²SCAN", "program": "our DFT code", "energy_above_hull_meV_per_atom": 12, "magnetic_order": "none"}, "notes_on_the_results": {"notes": ["VASP then ran HSE06 on three of the defect's structures and on the perfect cell, with the atoms held. Those are the states that were stable in r²SCAN or might become so, and the hybrid hasn't tested any other charge. The valence-band top is the perfect cell's highest level, moved by r²SCAN's step from its k-point to the true top, and the gap of 3.8 eV is HSE06's by our DFT code.", "A carrier is widely spread in the hybrid. In so small a cell its exchange with itself and the size correction then make its level too deep, so that isn't settled.", "As the Fermi level rises through the gap, the defect's charge seems to go from +3 to +2, then +1, then 0. (+3/+2) isn't settled, and came out 3.47 eV above the valence-band top and 0.29 eV below the conduction-band bottom. (+2/+1) isn't settled: at a charge of +1, a further electron may well be held like the one before it, but this method can't show by how much. (+1/0) isn't settled: at a charge of +1, a further electron may well be held like the one before it, but this method can't show by how much. It isn't known whether the defect can turn negative.", "Counting from the valence-band top, the study from r²SCAN's energies, in the same gap, has (+3/+2) at 3.63 eV; (+2/+1) at 3.67 eV; (+1/0) shallow, about 0.03 eV from the conduction-band bottom by a hydrogen-like model.", "At a charge of +3, it has 4 O at 1.82 to 1.89 Å, and 2 Ga atoms have moved 0.7 to 0.8 Å away from it. At a charge of +2, with one unpaired electron, it has 4 O at 1.83 to 1.90 Å, and one Ga atom has moved 0.8 Å away from it.", "At a charge of +2 a carrier has a wide orbital, which in so small a cell gains up to 0.14 eV too much by exchange with itself, so it may be bound that much less.", "Not every starting structure settled in the search for a distortion that traps an electron at a charge of +3, so a lower state at a charge of +2 may have been missed.", "These further numbers aren't settled. By HSE06's own states, at +3, +2 and +1, (+2/+1) lies 0.31 eV inside the conduction band. The energy of so spread an electron depends on the cell. At its one k-point, the perfect crystal's lowest empty level lies 0.97 eV above the conduction-band bottom, and the electron gains up to 0.14 eV by exchange with itself.", "HSE06 often makes so wide a gap too narrow, by a few tenths of an eV or, in the widest, by over 2 eV, so levels may lie further from one edge or both than is given, and one just inside the true gap may be missed."]}, "run_times": {"this_property": ["Our DFT code, r²SCAN single point (20 atoms, 48 k-points): 10 s on 4 vCPUs (AMD EPYC).", "Our DFT code, HSE06 single point with band energies (20 atoms, 48 k-points, bands at 3 k-points): 2.9 min on 16 vCPUs (AMD EPYC).", "Our DFT code, r²SCAN single point with band energies (20 atoms, 100 k-points, bands at 4 k-points): 9 s on 16 vCPUs (AMD EPYC).", "Our DFT code, r²SCAN DFPT Γ-point phonons, permittivity and Born charges with their ground state (20 atoms, 80 k-points, 80-point k-mesh for the density and further k-points of its own for the field's response): 2.5 min on 16 vCPUs (AMD EPYC).", "pydefect, finite-size charge corrections, 15 runs: 2 to 6 s each on 4 vCPUs, summing to 39 s.", "Its runs, timed or not, include those on the perfect crystal, and the semilocal search for the defect's structures."]}}